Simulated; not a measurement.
{"formula": "C18H10Cl2O2S2", "space_group": "P-1", "property": "spin–orbit splittings at the band edges", "method": {"name": "r²SCAN with spin–orbit coupling", "program": "dft", "known_error": "In our tests on 11 semiconductors with no atom heavier than tellurium, r²SCAN's split-off energies were typically 5% under the measured ones (in Carrier and Wei, arXiv:cond-mat/0403409), while its gaps are usually too narrow, and its spin splittings have had only one test against measurement (Sakano et al., arXiv:1205.3005)."}, "notes": ["The bands, and so the gap, were made self-consistent with spin–orbit coupling, with no atom moved.", "The crystal has an inversion, which with time reversal keeps every level twofold, so no band's spins are split.", "Coordinates of k are in the reciprocal axes of the conventional cell."], "caution": "The crystal's structure or ground state is in some doubt; see the notes after the results.", "structure": {"cell": {"a": 3.798, "b": 8.729, "c": 11.168, "alpha": 95.39, "beta": 91.88, "gamma": 90.37}, "sites": [["C", "2i", 0.0189, 0.1292, 0.2558], ["C", "2i", 0.0512, 0.9855, 0.3176], ["C", "2i", 0.0766, 0.5948, 0.8589], ["C", "2i", 0.0906, 0.4072, 0.2533], ["C", "2i", 0.1403, 0.2724, 0.3105], ["C", "2i", 0.1407, 0.8737, 0.8586], ["C", "2i", 0.1843, 0.7378, 0.9131], ["C", "2i", 0.3315, 0.3024, 0.4258], ["C", "2i", 0.411, 0.4699, 0.4495], ["H", "2i", 0.0632, 0.1124, 0.7384], ["H", "2i", 0.0845, 0.0026, 0.5973], ["H", "2i", 0.1223, 0.4909, 0.9026], ["H", "2i", 0.2353, 0.9815, 0.9046], ["H", "2i", 0.3247, 0.9605, 0.341], ["O", "2i", 0.4273, 0.2102, 0.4962], ["S", "2i", 0.2575, 0.576, 0.3352], ["Cl", "2i", 0.3783, 0.7472, 0.0567]], "relaxed_in": "r²SCAN+rVV10", "starting_structure": "a measured one from the Crystallography Open Database"}, "values": {"r²SCAN_gap_without_the_coupling_eV": 1.41, "r²SCAN_gap_with_the_coupling_eV": 1.41, "valence_top_at": "near k = (0.13, 0.09, −0.3)", "conduction_bottom_at": "zone-boundary point k = (0, 0.5, 0)", "valence_spin_splitting_meV": 0, "valence_spin_splitting_coefficient_α_eV_Å": 0, "conduction_spin_splitting_meV": 0, "conduction_spin_splitting_coefficient_α_eV_Å": 0}, "measured": ["Measured: optical gap 2.08 eV (295 K, optical spectroscopy)."], "ground_state": {"method": "r²SCAN+rVV10", "program": "dft", "energy_above_hull_meV_per_atom": 218, "magnetic_order": "none"}, "notes_on_the_results": {"notes": ["Without the coupling, neither edge is a threefold level that lies clear of the other bands, so no split-off energy is given.", "The remaining notes are on the crystal's structure and ground state.", "In our tests on crystals of molecules, so narrow a gap in r²SCAN+rVV10 was typically 25 to 40% narrower than HSE06's, which may itself be too narrow."]}, "run_times": {"this_property": ["r²SCAN single point, 2 runs (34 atoms): 5 s (24 k-points) and 14 s (120 k-points) on 16 vCPUs (AMD EPYC).", "r²SCAN single point with band energies, 3 runs (34 atoms, 24 k-points): from 7 s (bands at 15 k-points) to 11 s (bands at 131 k-points) on 16 vCPUs (AMD EPYC), summing to 28 s.", "r²SCAN+SOC single point with band energies (34 atoms, 24 k-points, with a search for the band edges over many further k-points): 15 s on 16 vCPUs (AMD EPYC).", "Together these used 17 vCPU-minutes."]}}